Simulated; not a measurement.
{"formula": "LaIn3Te4", "space_group": "R-3m", "property": "band gap", "method": {"name": "HSE06, without phonons or spin–orbit coupling, but for the values that name the coupling", "program": "dft", "known_error": "In our tests HSE06 closed several narrow gaps, of up to 0.3 eV, and an optical one of 0.75 eV. A zero can also be false where the real crystal has a lower symmetry."}, "notes": ["The calculation keeps the crystal's symmetry, so it could miss a gap that needs orbitals or charges to order, or atoms to pair."], "values": {"band_gap_eV": 0.0, "band_gap_with_spin_orbit_eV": 0.0}, "structure": {"cell": {"a": 4.484, "c": 45.494}, "sites": [["La", "3a", 0, 0, 0], ["In", "3b", 0, 0, 0.5], ["In", "6c", 0, 0, 0.2444], ["Te", "6c", 0, 0, 0.1297], ["Te", "6c", 0, 0, 0.3753]], "relaxed_in": "r²SCAN+rVV10", "starting_structure": "a calculated one from the Alexandria database"}, "ground_state": {"method": "r²SCAN+rVV10", "program": "dft", "energy_above_hull_meV_per_atom": 118, "band_gap_eV": 0.0, "band_gap_with_spin_orbit_eV": 0.0, "magnetic_order": "none"}, "notes_on_the_results": {"notes": ["When HSE06 is made self-consistent with spin–orbit coupling, there is still no gap."]}, "run_times": {"this_property": ["HSE06 single point with band energies (8 atoms, 100 k-points, bands at 5 k-points): 44 s on 16 vCPUs (AMD EPYC).", "r²SCAN+SOC single point with band energies (8 atoms, 121 k-points, with a search for the band edges over many further k-points): 16 s on 16 vCPUs (AMD EPYC).", "HSE06+SOC single point with band energies (8 atoms, 100 k-points, bands at 4 k-points): 3.4 min on 32 vCPUs (AMD EPYC).", "r²SCAN single point, 2 runs (8 atoms): 6 s (49 k-points) and 17 s (432 k-points) on 4 vCPUs (AMD EPYC).", "r²SCAN single point with band energies (8 atoms, 196 k-points, bands at 104 k-points): 8 s on 16 vCPUs (AMD EPYC).", "Together these used 2.1 vCPU-hours."]}}